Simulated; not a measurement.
{"subject": "Diffusion of one W adatom on Ru(0001) with Si in a quarter of its top layer", "series": ["Adatoms on Ru(0001) with Si in a quarter of its top layer, in which the adatom changes", "W adatoms on Ru(0001), with a solute in a quarter of its top layer, in which the solute changes"], "substrate": "The cell has Ru₆₀Si₄ and one adatom, in 10.76 × 10.76 Å at 60°, and is 21.9 Å high. It was cut from the hcp crystal (a = 2.691 Å in PBEsol, and r²SCAN+rVV10's c/a of 1.577), with close-packed rows along x, and its lowest 32 atoms are held. The added element's arrangement is a chosen model, p(2×2), and wasn't compared with others, such as mixed, clustered or misfitted ones. The clean slab was relaxed in each semilocal method, also from one random shake, which found nothing lower by over 0.02 eV. No other reconstruction was tried, whatever the real face does.", "method": {"PBEsol": "Plane-wave PAW in the DFT code, with a cutoff of 420 eV (the middle of a smooth one), 3 × 3 k-points centred on Γ, Gaussian smearing of 0.15 eV extrapolated to zero, and a dipole correction. Sites and saddles were run without spin, unless a test of each found a lower magnetic state. Each site and saddle is converged to 0.03 eV/Å on DFT's own forces, and each saddle's DFT curvature along its path is negative or nearly zero, unless a doubt says otherwise. Forces had an SCF tolerance of 1e-6 eV an atom, which is looser than the default. Each energy had the default, and the program's search for lower electronic states. In a magnetic slab that search keeps the order of the slab's moments.", "r²SCAN+rVV10": "Converged in the same way at its own lattice constant (+0.2%), with a cutoff of 450 eV. Its points began at PBEsol's, and it had no search of its own for other sites or paths.", "RPBE": "Converged in the same way at its own lattice constant (+1.6%), with a cutoff of 420 eV. Its points began at PBEsol's, and it had no search of its own for other sites or paths.", "search": "The learned potential PET-MAD-S v1.6.0 and then PET-OMAD-S v1.0.0, corrected to this case's 30 PBEsol points, proposed the structures. From 9 unlike places it found 3 sites and traced 1 path between sites, and 5 exchanges with one surface atom, of which DFT followed the lowest if it came within about 0.6 eV of the hops. Every energy here is DFT's, but which sites a saddle joins, and the stability of each point in other directions, rest on that corrected potential.", "left_out": "The energies have no zero-point or thermal part, and no spin–orbit coupling. The cell is neutral, and the surface has no defects but those named."}, "known_errors": ["No measurement on a strained, capped, alloyed or partly covered metal was compared. Against 87 measured barriers on flat faces, mostly of metals, r²SCAN+rVV10's median error is 26% (0.08 eV), more often too high than too low, which misses our mark of 20%. Between cases that share an adatom or a substrate and differ by over 0.1 eV, it has the right order in 169 of 186 pairs, with a mean error of 47% of the mean difference. The measurements have errors too, and those of different laboratories sometimes differ severalfold. On the 67 that all three have, the median errors are 25% in r²SCAN+rVV10, 26% in PBEsol and 19% in RPBE.", "Against 26 measured adsorption energies of metal atoms, nearly all on metals, r²SCAN+rVV10's median error is 26% (0.53 eV; always guessing the measured median gives 15%), and it binds too strongly in 21. That misses our mark of 10%.", "A harder search from other starts, begun on another potential, was made for 24 random cases of this sort. It changed none of 31 barriers by over 0.03 eV, and 2 more had a value in only one of the searches. Rearranged structures are only met by chance, and it met one over 0.1 eV below the usual search's lowest in 1 of those cases. In one its lowest site was 1.6 eV (20%) higher.", "In 15 random cases on flat metals, two more layers with a finer k-mesh and more vacuum changed barriers by a mean of 0.01 eV (2% of their mean size) and at most 0.03 eV, and adsorption energies by a mean of 0.04 eV (1% or less of their mean size) and at most 0.14 eV. In 1 case the larger cell gave no barrier. In one more the two cells' lowest sites were unlike structures, 2.8 eV apart.", "In 11 random cases on flat metals, a wider cell changed barriers by a mean of 0.01 eV (3% of their mean size) and at most 0.07 eV, and adsorption energies by a mean of 0.04 eV (1% of their mean size) and at most 0.11 eV. In one more the two cells' lowest sites were unlike structures, 1.1 eV apart."], "meanings": "An adsorption energy is from the clean slab and the free atom, and is negative where the atom binds. A barrier for hopping is the highest saddle on the lowest route that was found from the adatom's lowest site to a copy of it, less that site's energy. A structure counts as rearranged, and not as a site, if an atom of the slab has left its place, or if the adatom lies over 2 Å below where it would touch the slab from above (by covalent radii). In an exchange the adatom takes a surface atom's place, and that atom becomes the adatom. Its barrier also counts from the lowest site.", "doubts": ["Some of these results are doubtful; see the notes after them."], "energies_eV": {"barrier for hopping, in the easiest direction": {"PBEsol": 0.674, "r²SCAN+rVV10": 0.635, "RPBE": 0.624}, "barrier for exchange with a surface atom": {"PBEsol": 0.787, "r²SCAN+rVV10": 0.692}, "adsorption energy": {"PBEsol": -7.187, "r²SCAN+rVV10": -6.156, "RPBE": -5.893}}, "not_found": ["The barrier for exchange with a surface atom isn't given in RPBE. Its saddle lies 0.55 eV above the lowest site, but it begins at another site, and in RPBE the lowest way to there that was traced takes about 0.62 eV."], "agreement_between_methods": ["The barrier for hopping spans 0.050 eV among these 3 methods, or 8% of their mean size.", "The adsorption energy spans 1.294 eV among these 3 methods, or 20% of their mean size.", "Of the easiest hop and exchange, the easiest hop is lower in PBEsol and r²SCAN+rVV10.", "They agree on the sign of each energy that more than one of them gives."], "rates_per_second": {"about": "At 25, 100, 250 and 400 °C, for crossing one copy of that saddle from the site that its barrier counts from, by transition-state theory with no tunnelling or recrossing. Every method takes PBEsol's prefactors, which treat the adatom alone, on a held slab, as a quantum harmonic oscillator. The prefactors haven't been checked against measurements, and an error of 0.1 eV in a barrier changes a rate 49-fold at 25 °C and 5.6-fold at 400 °C.", "hopping, in the easiest direction": {"prefactor": "2.4e12, 2.4e12, 2.4e12, 2.4e12 (from vibrations of 3.0, 3.0 and 5.9 THz at the site, and 4.0 and 5.6 THz across the saddle)", "PBEsol": "9.8e0, 1.9e3, 7.8e5, 2.2e7", "r²SCAN+rVV10": "4.5e1, 6.4e3, 1.8e6, 4.3e7", "RPBE": "6.9e1, 9.1e3, 2.4e6, 5.2e7", "fastest_over_slowest": "7, 4.7, 3, 2.4"}, "exchange with a surface atom": {"prefactor": "2.4e12, 2.4e12, 2.4e12, 2.4e12 (assumed to be that for hopping in the easiest direction, so these rates may be tenfold off or more)", "PBEsol": "1.2e-1, 5.7e1, 6.3e4, 3.1e6", "r²SCAN+rVV10": "4.9e0, 1.1e3, 5.2e5, 1.6e7", "fastest_over_slowest": "40, 19, 8.2, 5.1"}}, "routes_in_PBEsol": {"barrier for hopping, in the easiest direction": "Routes of this height span the whole plane. On the corrected potential one of them has 2 moves, of 2.7 and 2.7 Å, and advances by (2.7, -4.7) Å.", "barrier for exchange with a surface atom": "On the corrected potential the Ru atom that is pushed out ends 2.6 Å from where the adatom was."}, "sites_and_saddles_in_PBEsol": {"lowest site": {"place": "an hcp hollow (above an atom of the second layer)", "nearest_neighbours_A": "3 Ru at 2.32", "height_over_the_clean_slab's_outermost_atom_A": 1.71, "most_displaced_atom_of_the_slab": "Ru, by 0.19 Å", "adatom's_Bader_charge_e": 0.47, "adatom's_Hirshfeld_moment_muB": 0.0, "change_in_the_work_function_eV": -0.57, "atoms_around_the_adatom_A": "W 0.00 0.00 0.00; Ru 1.38 -0.93 -1.62; Ru -1.49 -0.73 -1.62; Ru 0.12 1.66 -1.62; Si 2.75 1.61 -1.71; Si -2.77 1.58 -1.71; Si 0.02 -3.19 -1.71; Ru 0.00 0.00 -3.81"}, "saddle of the hop": {"energy_over_the_lowest_site_eV": 0.674, "place": "0.2 Å from a bridge", "nearest_neighbours_A": "1 Ru at 2.23, 1 Ru at 2.25", "height_over_the_clean_slab's_outermost_atom_A": 1.63, "most_displaced_atom_of_the_slab": "Ru, by 0.32 Å", "adatom's_Bader_charge_e": 0.39, "adatom's_Hirshfeld_moment_muB": 0.0, "change_in_the_work_function_eV": -0.48, "adatom's_rough_share_of_the_motion_along_the_path": 0.82, "atoms_around_the_adatom_A": "W 0.00 0.00 0.00; Ru 1.09 1.14 -1.58; Ru -0.66 -1.44 -1.60; Si -1.94 1.10 -1.57; Ru 2.06 -1.37 -1.55; Ru -0.58 3.34 -1.61; Ru 0.79 -0.54 -3.73; Ru -3.33 -1.35 -1.63; Si 0.86 -3.65 -1.63; Ru -0.53 1.78 -3.68; Si 3.65 1.03 -1.62; Ru -1.90 -0.52 -3.69"}, "saddle of the exchange": {"energy_over_the_lowest_site_eV": 0.787, "nearest_neighbours_A": "1 Ru at 2.29, 1 Ru at 2.32, 1 Si at 2.43", "height_over_the_clean_slab's_outermost_atom_A": 0.78, "most_displaced_atom_of_the_slab": "Ru, by 1.20 Å, with its neighbours 1 Si at 2.28, 1 W at 2.29, 1 Ru at 2.38, 1 Ru at 2.56 Å", "adatom's_Bader_charge_e": 0.45, "adatom's_Hirshfeld_moment_muB": 0.0, "change_in_the_work_function_eV": -0.06, "adatom's_rough_share_of_the_motion_along_the_path": 0.34, "atoms_around_the_adatom_A": "W 0.00 0.00 0.00; Ru -1.96 -0.96 -0.67; Ru 2.07 -0.72 -0.76; Si 0.41 2.26 -0.81; Ru 0.45 0.28 -2.74; Ru 0.39 -2.76 -0.77; Ru -2.16 1.86 -0.74; Ru -0.90 -2.02 -2.87; Ru -2.21 0.27 -2.91; Ru 3.15 1.81 -0.80; Ru 1.82 -2.06 -2.89; Si -2.25 -3.23 -0.70; Ru -0.88 2.63 -2.89; Ru -4.09 0.08 -0.48"}, "end of the exchange": {"nearest_neighbours_A": "1 Ru at 2.37, 2 Ru at 2.53, 2 Ru at 2.63, 1 Ru at 2.76", "height_over_the_clean_slab's_outermost_atom_A": 0.07, "most_displaced_atom_of_the_slab": "Ru, by 2.31 Å, with its neighbours 1 W at 2.37, 2 Ru at 2.38 Å", "place": "in the place of the atom that it pushed out", "adatom's_Bader_charge_e": 0.77, "adatom's_Hirshfeld_moment_muB": 0.0, "change_in_the_work_function_eV": -0.35, "atoms_around_the_adatom_A": "W 0.00 0.00 0.00; Ru -1.45 0.84 1.67; Ru 1.13 -2.26 -0.04; Ru 2.52 0.15 -0.04; Ru 1.19 0.89 -2.17; Ru -0.18 -1.48 -2.17; Ru -1.50 0.87 -2.15; Si -1.54 -2.40 -0.06; Si 1.31 2.53 -0.05; Ru -2.93 0.02 0.00; Ru -1.49 2.53 0.00; Ru 2.53 -1.46 -2.14; Ru -0.15 3.19 -2.16; Ru -2.84 -1.47 -2.16"}, "other site 1": {"energy_over_the_lowest_site_eV": 0.064, "place": "an hcp hollow (above an atom of the second layer)", "nearest_neighbours_A": "2 Ru at 2.29, 1 Si at 2.42", "height_over_the_clean_slab's_outermost_atom_A": 1.48, "most_displaced_atom_of_the_slab": "Si, by 0.48 Å", "adatom's_Bader_charge_e": 0.29, "adatom's_Hirshfeld_moment_muB": 0.0, "change_in_the_work_function_eV": -0.47, "atoms_around_the_adatom_A": "W 0.00 0.00 0.00; Ru -1.63 -0.75 -1.42; Ru -0.16 1.79 -1.42; Si 1.65 -0.95 -1.50; Ru -0.10 -3.06 -1.46; Ru 2.60 1.63 -1.46; Ru -0.12 0.07 -3.54; Ru -2.84 1.64 -1.48"}}, "clean_surface": {"work_function_eV": {"PBEsol": 4.9, "r²SCAN+rVV10": 4.89, "RPBE": 4.62}, "top_layer's_d_band_centre_from_the_Fermi_level_eV": {"PBEsol": {"Ru": -1.42}}, "largest_Hirshfeld_moment_of_an_atom_muB": {"PBEsol": 0.0, "r²SCAN+rVV10": 0.56, "RPBE": 0.0}}, "free_atom": {"moment_muB": {"PBEsol": 6.0, "r²SCAN+rVV10": 6.0, "RPBE": 6.0}, "note": "Each is that method's lowest state, while the real atom has 4 unpaired electrons (by ASE's table)."}, "notes_on_the_results": {"doubts": ["The clean slab is magnetic in r²SCAN+rVV10 (up to 0.56 μB on an atom), but not in PBEsol and RPBE. That magnetism may be an error of the functional, which its values then carry."]}, "run_times": ["r²SCAN+rVV10 relaxation of a bulk metal in the DFT code (2 atoms): 12 s on 8 vCPUs (AMD EPYC).", "r²SCAN+rVV10 relaxation of a clean slab (64 atoms): 880 s on 16 vCPUs (AMD EPYC).", "PBEsol relaxation of a bulk metal in the DFT code (2 atoms): 8 s on 8 vCPUs (AMD EPYC).", "PBEsol relaxation of a clean slab, 2 runs (64 atoms): 75 to 176 s each on 16 vCPUs (AMD EPYC).", "search for sites and paths on the learned potential PET-MAD-S v1.6.0 (65 atoms): 464 s on 8 vCPUs (AMD EPYC).", "PBEsol single points that steer the search in the DFT code, 8 runs (65 atoms): 43 to 401 s each on 16 vCPUs (AMD EPYC, AMD EPYC 9755, Intel Xeon, Intel Xeon 6975P-C).", "search for sites and paths on the learned potential PET-OMAD-S v1.0.0, corrected to the DFT points so far, 4 runs (65 atoms): 184 to 298 s each on 8 vCPUs (AMD EPYC).", "PBEsol points that settle a minimum, and its search for lower states, in the DFT code, 3 runs (65 atoms): 392 to 567 s each on 16 vCPUs (Intel Xeon).", "PBEsol points that settle a saddle, and its search for lower states, in the DFT code, 2 runs (65 atoms): 230 to 580 s each on 16 vCPUs (AMD EPYC, Intel Xeon).", "PBEsol single point of a clean slab, with the search for lower states, in the DFT code (64 atoms): 198 s on 16 vCPUs (AMD EPYC).", "PBEsol states of a free atom in the DFT code (1 atoms): 13 s on 8 vCPUs (AMD EPYC).", "PBEsol single points for the adatom's vibrations in the DFT code, 2 runs (65 atoms): 143 to 405 s each on 16 vCPUs (AMD EPYC, Intel Xeon).", "r²SCAN+rVV10 single point of a clean slab, with the search for lower states, in the DFT code (64 atoms): 268 s on 16 vCPUs (AMD EPYC).", "r²SCAN+rVV10 states of a free atom in the DFT code (1 atoms): 31 s on 8 vCPUs (AMD EPYC).", "r²SCAN+rVV10 points that settle a minimum, and its search for lower states, in the DFT code, 2 runs (65 atoms): 1,617 to 1,880 s each on 16 vCPUs (Intel Xeon).", "r²SCAN+rVV10 points that settle a saddle, and its search for lower states, in the DFT code, 2 runs (65 atoms): 734 to 3,669 s each on 16 vCPUs (AMD EPYC, Intel Xeon 6975P-C).", "RPBE relaxation of a bulk metal in the DFT code (2 atoms): 8 s on 8 vCPUs (AMD EPYC).", "RPBE relaxation of a clean slab, 2 runs (64 atoms): 92 to 274 s each on 16 vCPUs (AMD EPYC).", "RPBE single point of a clean slab, with the search for lower states, in the DFT code (64 atoms): 219 s on 16 vCPUs (AMD EPYC).", "RPBE states of a free atom in the DFT code (1 atoms): 13 s on 8 vCPUs (AMD EPYC).", "RPBE points that settle a minimum, and its search for lower states, in the DFT code, 2 runs (65 atoms): 294 to 319 s each on 16 vCPUs (AMD EPYC).", "RPBE points that settle a saddle, and its search for lower states, in the DFT code, 2 runs (65 atoms): 302 to 376 s each on 16 vCPUs (AMD EPYC, Intel Xeon)."]}